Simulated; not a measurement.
{"formula": "Rh2FeGa", "space_group": "P4/mmm", "property": "magnetocrystalline anisotropy and orbital moments", "method": {"name": "r²SCAN with spin–orbit coupling, in the projected form, by second variation, summed by tetrahedra", "program": "dft", "known_error": "On 20 ferromagnetic metals in our tests, given their measured structures and orders, it had the measured easy direction for 16 and the anisotropy constant within a factor of two for 10, but another order can reverse its sign. r²SCAN has no unique form for spins that can tilt. On 60 random magnets with small cells, in the DFT code but with smearing, older PAW data and coarser k-meshes, the spin–orbit part in its multicollinear form, which we trust less, differed from the projected form's by a median of 21%, and had the other sign for 6. In the projected form, second variation came within 10% of self-consistent runs for 56 of the 58 of those that had both."}, "notes": ["In the calculated order, spins are opposed in all of the Fe–Fe pairs at 2.99 Å and in none at 4.23 Å. The real crystal's pattern can be another.", "The anisotropy is for 0 K, and includes the dipolar energy. We haven't tested the orbital moments against measurements.", "The remaining notes are on the crystal's structure and ground state.", "r²SCAN puts the magnetic metals Cr, Fe and Co too low in energy beside many of their compounds, so one that has been made can seem unstable, most of all where that element is among its competing phases.", "r²SCAN can give a metal moments that are too large, or that the real one lacks, and can choose the wrong order."], "caution": "Some of these results are doubtful; see the notes after them.", "structure": {"cell": {"a": 4.228, "c": 2.988}, "sites": [["Rh", "2e", 0, 0.5, 0.5], ["Fe", "1a", 0, 0, 0], ["Ga", "1c", 0.5, 0.5, 0]], "relaxed_in": "r²SCAN", "starting_structure": "a calculated one from the Open Quantum Materials Database"}, "values": {"anisotropy_constant_MJ_per_m3": -0.19, "anisotropy_energy_meV_per_magnetic_atom": -0.062, "easy_plane_at_right_angles_to": "c", "direction_is_clear_of_the_k_point_error": true, "orbital_moments_μB": {"spins along c": {"Fe": 0.063}, "spins along a": {"Fe": 0.051}}}, "ground_state": {"method": "r²SCAN", "program": "dft", "energy_above_hull_meV_per_atom": 21, "magnetic_order": "antiferromagnetic"}, "notes_on_the_results": {"notes": ["Spin–orbit coupling is added to the collinear state by second variation. In r²SCAN the spin moments within atomic spheres are Fe ±3.40 μB.", "The spins lie in the plane at right angles to c. Along c they cost 0.062 meV per magnetic atom more, so K = −0.187 MJ/m³, to within about 0.017 from the k-points and how they are summed.", "In meV per magnetic atom, the energy along a less that along c is made of +0.015 from spin–orbit coupling in second variation with smearing, +0.002 from removing the smearing and −0.080 from the dipolar fields between the atoms (without a sample's shape). Half the change in each element's spin–orbit energy is Rh −0.275, Fe +0.291, Ga +0.006. That splits what two elements cause together equally between them, and would add up to the first part if second order were exact.", "Orbital moments are means over a site's atoms, projected on orthogonalised (Löwdin) atomic orbitals, in second variation, and positive where parallel to the atom's spin.", "The elements' parts nearly cancel, so second variation may be far off a self-consistent result.", "The dipolar part is summed over the spin density of the run without spin–orbit coupling. It leaves out each atom's field on itself, taking an atom to be all the points that lie nearest to it. With touching spheres as the atoms, it would be −0.079 meV per magnetic atom, in place of −0.080.", "In its projected form, r²SCAN sees the spin density only along the direction that is being tested, so a tilt of the spins away from that direction has no exchange field.", "By the DFT code's own check, second variation's spin–orbit part may be off even in sign, through terms of higher order in the coupling or too coarse a k-mesh.", "The finest k-mesh has 4,536 points. The directions' energies are summed on it by tetrahedra, which have no smearing but converge more slowly with the k-mesh. The density, the spin and orbital moments and the elements' shares have a Gaussian smearing of 0.1 eV. The PAW data and the cutoff, of 561 eV, are the defaults of the DFT code.", "The remaining notes are on the crystal's structure and ground state.", "The crystal lies 21 meV per atom above another structure of this formula, one from the Materials Project in space group Fm-3m."]}, "run_times": {"this_property": ["r²SCAN single point (8 atoms, 567 k-points, spin-polarised): 12 s on 4 vCPUs (Intel Xeon).", "NumPy and SciPy, dipolar sum over the spin density: 3 s on 4 vCPUs (Intel Xeon).", "r²SCAN single point with force-theorem magnetic anisotropy, continued from the converged state (8 atoms, 567 k-points, 4,536-point k-mesh for the non-self-consistent bands, spin-polarised): 2.6 min on 4 vCPUs (Intel Xeon).", "Together these used 11 vCPU-minutes."]}}